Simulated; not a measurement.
{"material": "amorphous SiO₂/largely crystalline HfO₂ with an oxide layer of 75% Sr and 25% Y", "family": "dipole layers between amorphous silica and largely crystalline hafnia", "design": {"dopant": "Y", "codopant": "Sr", "share": 75}, "added_cations_1e14_per_cm2": {"Sr": 5.44, "Y": 1.81}, "method": "Learned potentials made this structure. NEP89 quenched the two films, and PET-MAD relaxed them, and then, with every mass set to 25 u, melted the middle of the stack at 5000 K, held it at 3200 K for 4.5 ps, cooled it to 1400 K in 9 ps and then to 100 K, and relaxed it. r²SCAN at 500 eV (PAW, Γ point, dipole correction) then relaxed it for up to 12 steps, towards 0.12 eV/Å. Atoms tagged 0 stayed where the potentials put them, and those tagged 2 moved as one body. The undoped stacks' and crystalline oxides' values were calculated beforehand in the DFT code, with the same PAW files. A threshold shift is the vacuum step of a blank, which is the same stack with a layer of HfO₂, less this stack's.", "check_against_measurements": "This method missed its check: for six elements, differences between mean shifts were 0.32 V off, where 0.25 was allowed and predicting no change gives 0.44. That supports a large change's direction, and not its size. The other quantities are unchecked. Measured with Sr alone, in other stacks: the most negative of five caps of unknown dose (Kirsch et al., Applied Physics Letters, 2008), whose shifts were 0.25 to 0.6 V in size (Sivasubramani et al., VLSI Symposium 2007). Measured with Y alone, in other stacks: −0.14 V for 0.1 nm of its oxide, and −0.22 V for 0.7 nm (Zheng et al., IEEE Transactions on Electron Devices, 2022).", "limits": "There is no silicon channel, gate metal or fixed charge, and the layer was put at the interface by hand. The potentials have no explicit long-range electrostatics. PET-MAD's energies favour large dipoles more than r²SCAN's do, so it probably exaggerates differences between layers. The slab's free faces can set its gap. The melt's height is fixed by an assumed volume for each oxide, which the added thickness mostly repeats.", "note": "This is one small glass. Its step scatters from glass to glass by 0.6 to 1.2 V, depending on the layer, so only the mean of many is a prediction. A state's shares are as the DFT code divides it among the atoms, and another division would give other shares.", "zero_of_the_shifts": "The blank only adds HfO₂ to HfO₂, which should shift nothing, yet its vacuum step lies 0.26 ± 0.05 V from that of the stack with no layer, for an unknown cause. So the zero of these shifts is unsure by about that much, and those from the blank were mostly more negative than the measured ones.", "threshold_shift_of_all_cells_V": {"mean": -1.021, "standard_error": 0.069, "cells": 126, "mean_from_the_stack_with_no_layer": -0.76}, "r2SCAN": {"vacuum_step_hafnia_less_silica_eV": 0.199, "slab_gap_eV": 3.273, "highest_filled_state_shares": {"O": 0.95, "Si": 0.0, "Hf": 0.04, "Sr": 0.0, "Y": 0.0}, "lowest_empty_state_shares": {"O": 0.61, "Si": 0.32, "Hf": 0.0, "Sr": 0.06, "Y": 0.01}, "threshold_shift_V": -1.175, "largest_force_left_eV_per_angstrom": 0.108, "dopants": {"Sr": {"effective_coordination_number": 4.74, "oxygen_bond_angstrom": 2.485, "share_of_its_oxygens_on_Si": 0.45, "share_of_its_oxygens_on_Hf": 0.5}, "Y": {"effective_coordination_number": 5.13, "oxygen_bond_angstrom": 2.235, "share_of_its_oxygens_on_Si": 0.5, "share_of_its_oxygens_on_Hf": 0.5}}, "Si_O_Si_bridges": 43, "oxygens_on_one_Si": 9, "O_O_bonds": 0}, "structure_from_the_learned_potentials": {"cell_angstrom": [10.5, 10.5, 29.0], "elements": "O O O O O O Si O Si Si Si O O O O O Si Si Si O O O O O O Si Si Si O O O Si O O O O Si O O O O Si O O O O Si Si O O Si Si O O Si O O O O O Si Si Si Si O O O Si O O O Si O O Hf O O Hf O Hf O O O Hf O Hf O O O O Hf O Hf Hf Hf Hf O O O O O O Hf O O O Hf O Hf O O O O Hf O O Hf Hf O O O Hf O O Hf O Hf O O O Hf Hf O O O Hf Hf O O O O Hf O O O Sr Y O Sr O Sr Y Sr O O O O Sr O O Sr", "tags": "10111001101101000101001001100010000101111001000010001111001111100101010121112212222122111221211121121122211112112222121221122112211122122111222111111111111111111", "positions_angstrom": [[8.276, 2.473, 9.983], [5.072, 6.774, 6.388], [4.809, 5.61, 10.753], [8.292, 4.354, 11.798], [1.701, 8.171, 11.745], [7.881, 7.636, 6.05], [1.552, 8.604, 6.393], [5.786, 8.92, 10.461], [3.639, 5.764, 9.726], [4.148, 9.952, 6.225], [8.658, 8.717, 12.032], [3.102, 7.359, 9.844], [2.979, 3.093, 6.295], [3.138, 1.114, 15.24], [3.766, 5.393, 8.117], [9.77, 1.144, 8.482], [4.413, 2.364, 6.526], [5.866, 9.081, 12.086], [8.202, 1.289, 8.886], [5.175, 5.19, 13.76], [1.189, 4.68, 7.877], [5.832, 3.13, 6.218], [1.995, 0.142, 12.396], [2.469, 7.542, 7.257], [9.342, 5.638, 5.329], [1.64, 8.07, 10.117], [3.494, 0.584, 11.925], [9.357, 4.074, 5.776], [6.7, 7.83, 8.242], [0.802, 9.751, 7.256], [0.689, 6.792, 9.832], [0.252, 5.694, 8.738], [4.373, 0.968, 5.678], [9.897, 6.681, 7.737], [2.63, 5.498, 5.794], [8.318, 8.23, 10.472], [3.447, 0.871, 8.679], [5.475, 2.682, 14.833], [1.055, 9.539, 9.646], [3.327, 3.695, 14.83], [0.19, 3.281, 11.267], [7.42, 2.819, 6.498], [1.883, 1.278, 8.496], [3.799, 1.963, 12.763], [0.444, 3.66, 5.688], [4.423, 2.023, 8.115], [1.805, 4.212, 6.42], [0.62, 0.262, 8.496], [7.365, 9.685, 12.461], [3.784, 10.035, 7.818], [9.432, 7.019, 6.197], [6.34, 7.835, 6.664], [4.6, 10.028, 12.493], [9.701, 4.763, 9.542], [7.103, 8.808, 9.526], [1.368, 5.167, 12.872], [8.34, 2.939, 5.09], [7.462, 1.465, 7.431], [2.364, 4.76, 10.38], [3.656, 0.724, 10.312], [3.932, 2.173, 14.386], [9.144, 3.713, 10.646], [1.278, 4.437, 11.505], [3.541, 6.37, 6.843], [8.438, 3.956, 7.174], [7.578, 10.357, 9.292], [2.795, 9.296, 5.52], [4.888, 4.287, 15.024], [5.598, 9.187, 6.1], [10.021, 9.604, 12.235], [0.24, 7.899, 5.654], [1.064, 9.327, 12.73], [7.767, 3.108, 21.892], [5.339, 4.931, 16.409], [2.236, 6.664, 19.706], [8.671, 6.38, 18.187], [7.766, 10.11, 21.892], [3.928, 1.355, 22.389], [8.863, 3.173, 18.316], [1.263, 6.604, 23.484], [7.81, 1.357, 23.849], [10.295, 6.606, 22.09], [10.294, 3.106, 22.092], [7.537, 3.129, 19.819], [2.557, 4.854, 23.86], [1.263, 3.104, 23.485], [1.087, 8.371, 19.921], [0.778, 6.709, 18.062], [1.133, 1.284, 19.867], [7.81, 4.856, 23.847], [6.517, 3.103, 23.479], [3.64, 8.384, 20.218], [9.18, 4.855, 22.376], [2.222, 3.085, 19.731], [4.894, 4.828, 18.548], [7.477, 10.175, 19.816], [0.117, 1.354, 23.905], [0.905, 3.019, 18.099], [8.817, 10.14, 18.326], [5.37, 1.353, 23.91], [6.18, 10.383, 18.168], [6.177, 3.02, 18.178], [1.263, 10.103, 23.485], [0.116, 4.856, 23.906], [2.516, 6.608, 21.903], [3.65, 4.856, 20.202], [10.203, 4.868, 18.333], [8.906, 4.875, 20.253], [4.937, 1.414, 18.715], [10.293, 10.104, 22.093], [0.85, 9.986, 17.954], [3.642, 1.358, 20.262], [5.041, 10.104, 22.097], [6.517, 6.603, 23.478], [2.558, 1.358, 23.861], [5.37, 8.353, 23.91], [4.985, 8.388, 18.428], [9.18, 1.355, 22.377], [3.632, 10.125, 18.228], [2.515, 3.109, 21.902], [7.768, 6.608, 21.892], [7.518, 6.546, 19.841], [3.62, 6.679, 18.23], [2.558, 8.357, 23.858], [3.929, 8.354, 22.387], [8.911, 8.267, 20.139], [10.02, 8.323, 18.355], [5.37, 4.854, 23.91], [7.809, 8.356, 23.846], [8.901, 1.379, 20.195], [2.212, 10.045, 19.742], [10.093, 1.342, 18.38], [0.116, 8.353, 23.907], [5.041, 3.104, 22.097], [6.338, 4.798, 20.024], [6.517, 10.103, 23.479], [9.181, 8.354, 22.376], [1.164, 4.87, 19.822], [6.338, 1.407, 20.181], [6.396, 8.424, 19.902], [5.042, 6.603, 22.095], [3.928, 4.854, 22.388], [2.515, 10.11, 21.902], [3.643, 3.081, 18.261], [5.66, 8.415, 16.499], [7.778, 10.182, 16.169], [7.082, 5.84, 12.802], [7.811, 5.542, 14.818], [10.168, 6.619, 14.777], [8.734, 7.399, 12.921], [3.578, 6.599, 12.665], [7.145, 6.83, 16.418], [2.496, 9.54, 16.116], [1.22, 8.731, 14.201], [6.1, 6.544, 18.332], [9.601, 1.473, 16.366], [10.172, 4.682, 16.317], [1.112, 2.876, 15.732], [5.725, 7.682, 12.823], [9.036, 8.194, 16.42], [7.967, 3.401, 16.092]]}, "structure_after_r2SCAN": {"cell_angstrom": [10.5, 10.5, 29.0], "elements": "O O O O O O Si O Si Si Si O O O O O Si Si Si O O O O O O Si Si Si O O O Si O O O O Si O O O O Si O O O O Si Si O O Si Si O O Si O O O O O Si Si Si Si O O O Si O O O Si O O Hf O O Hf O Hf O O O Hf O Hf O O O O Hf O Hf Hf Hf Hf O O O O O O Hf O O O Hf O Hf O O O O Hf O O Hf Hf O O O Hf O O Hf O Hf O O O Hf Hf O O O Hf Hf O O O O Hf O O O Sr Y O Sr O Sr Y Sr O O O O Sr O O Sr", "tags": "10111001101101000101001001100010000101111001000010001111001111100101010121112212222122111221211121121122211112112222121221122112211122122111222111111111111111111", "positions_angstrom": [[8.281, 2.475, 9.968], [5.072, 6.774, 6.388], [4.871, 5.639, 10.731], [8.341, 4.31, 11.805], [1.688, 8.139, 11.704], [7.881, 7.636, 6.05], [1.552, 8.604, 6.393], [5.758, 8.922, 10.44], [3.679, 5.778, 9.732], [4.148, 9.952, 6.225], [8.612, 8.677, 12.001], [3.126, 7.366, 9.821], [2.979, 3.093, 6.295], [3.014, 1.036, 15.111], [3.766, 5.393, 8.117], [9.77, 1.144, 8.482], [4.413, 2.364, 6.526], [5.817, 9.059, 12.072], [8.202, 1.289, 8.886], [5.072, 5.069, 13.594], [1.189, 4.68, 7.877], [5.832, 3.13, 6.218], [1.935, 0.093, 12.338], [2.469, 7.542, 7.257], [9.342, 5.638, 5.329], [1.66, 8.067, 10.086], [3.436, 0.549, 11.894], [9.357, 4.074, 5.776], [6.7, 7.83, 8.242], [0.802, 9.751, 7.256], [0.713, 6.796, 9.796], [0.252, 5.694, 8.738], [4.373, 0.968, 5.678], [9.897, 6.681, 7.737], [2.63, 5.498, 5.794], [8.303, 8.234, 10.425], [3.447, 0.871, 8.679], [5.354, 2.6, 14.722], [1.065, 9.537, 9.63], [3.208, 3.638, 14.727], [0.238, 3.242, 11.18], [7.42, 2.819, 6.498], [1.883, 1.278, 8.496], [3.683, 1.961, 12.666], [0.444, 3.66, 5.688], [4.423, 2.023, 8.115], [1.805, 4.212, 6.42], [0.62, 0.262, 8.496], [7.324, 9.648, 12.438], [3.784, 10.035, 7.818], [9.432, 7.019, 6.197], [6.34, 7.835, 6.664], [4.562, 10.023, 12.475], [9.696, 4.77, 9.532], [7.08, 8.819, 9.519], [1.362, 5.112, 12.846], [8.34, 2.939, 5.09], [7.462, 1.465, 7.431], [2.411, 4.767, 10.376], [3.644, 0.685, 10.288], [3.804, 2.123, 14.299], [9.176, 3.698, 10.632], [1.324, 4.385, 11.482], [3.541, 6.37, 6.843], [8.438, 3.956, 7.174], [7.552, 10.369, 9.281], [2.795, 9.296, 5.52], [4.779, 4.211, 14.889], [5.598, 9.187, 6.1], [9.976, 9.563, 12.185], [0.24, 7.899, 5.654], [1.012, 9.275, 12.679], [7.548, 3.015, 21.716], [5.204, 4.881, 16.259], [2.035, 6.572, 19.53], [8.474, 6.28, 18.006], [7.547, 10.016, 21.717], [3.709, 1.261, 22.213], [8.673, 3.071, 18.146], [1.043, 6.51, 23.308], [7.591, 1.263, 23.674], [10.075, 6.512, 21.915], [10.074, 3.012, 21.917], [7.332, 3.032, 19.647], [2.338, 4.761, 23.685], [1.044, 3.01, 23.309], [0.878, 8.283, 19.749], [0.585, 6.616, 17.884], [0.921, 1.192, 19.714], [7.591, 4.763, 23.672], [6.298, 3.01, 23.303], [3.43, 8.28, 20.035], [8.961, 4.761, 22.201], [2.037, 2.994, 19.569], [4.708, 4.733, 18.397], [7.279, 10.088, 19.64], [-0.103, 1.261, 23.729], [0.714, 2.927, 17.955], [8.641, 10.044, 18.154], [5.151, 1.26, 23.734], [6.005, 10.299, 17.982], [5.983, 2.932, 18.007], [1.044, 10.01, 23.309], [-0.103, 4.762, 23.731], [2.297, 6.514, 21.727], [3.444, 4.768, 20.02], [10.005, 4.775, 18.195], [8.704, 4.779, 20.067], [4.751, 1.321, 18.549], [10.074, 10.01, 21.918], [0.678, 9.906, 17.795], [3.429, 1.273, 20.08], [4.822, 10.011, 21.922], [6.298, 6.51, 23.302], [2.338, 1.264, 23.686], [5.15, 8.26, 23.734], [4.786, 8.281, 18.289], [8.961, 1.261, 22.201], [3.46, 10.04, 18.09], [2.296, 3.015, 21.726], [7.548, 6.514, 21.716], [7.323, 6.453, 19.671], [3.421, 6.584, 18.045], [2.339, 8.263, 23.683], [3.71, 8.26, 22.212], [8.706, 8.171, 19.961], [9.836, 8.241, 18.208], [5.151, 4.76, 23.734], [7.59, 8.262, 23.671], [8.69, 1.285, 20.014], [2.015, 9.962, 19.588], [9.906, 1.25, 18.241], [-0.104, 8.259, 23.731], [4.822, 3.01, 21.922], [6.136, 4.702, 19.861], [6.298, 10.009, 23.303], [8.962, 8.26, 22.201], [0.963, 4.782, 19.661], [6.126, 1.31, 20.014], [6.196, 8.342, 19.733], [4.822, 6.51, 21.92], [3.709, 4.76, 22.213], [2.296, 10.017, 21.727], [3.447, 2.99, 18.081], [5.409, 8.304, 16.328], [7.618, 10.114, 16.003], [6.981, 5.773, 12.672], [7.652, 5.471, 14.672], [10.032, 6.52, 14.731], [8.661, 7.334, 12.836], [3.499, 6.598, 12.707], [6.947, 6.76, 16.267], [2.367, 9.468, 16.033], [1.156, 8.638, 14.126], [5.903, 6.463, 18.18], [9.45, 1.382, 16.196], [9.997, 4.567, 16.164], [0.958, 2.786, 15.627], [5.656, 7.658, 12.794], [8.842, 8.108, 16.251], [7.846, 3.312, 15.919]]}, "run_times": ["melt and quench of 2 cells with the learned potential PET-MAD, 64 runs (161 atoms): 2,506 to 7,075 s each on 4 vCPUs (AMD EPYC, Intel Xeon).", "r²SCAN relaxation, 128 runs (161 atoms): 135 to 1,122 s each on 16 vCPUs (AMD EPYC, Intel Xeon).", "HSE06 single point, 4 runs (161 atoms): 545 to 1,214 s each on 16 vCPUs (AMD EPYC, Intel Xeon)."]}